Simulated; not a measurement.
{"formula": "Nb2Ni9Al", "space_group": "P4/mmm", "property": "plasma frequency and Fermi velocity", "method": {"name": "r²SCAN", "program": "The DFT code and BoltzTraP2 26.3.1", "known_error": "In our tests on 28 metals, its plasma frequencies missed the measured ones by 13% in the median and were mostly too high, most of all in the magnets Fe and FeSn, at 1.7 and 2.6 times the measured."}, "notes": ["BoltzTraP2 interpolated the bands from 945 irreducible k-points. The sums over the Fermi surface are at 300 K, without spin–orbit coupling. The plasma frequency is Drude's, unscreened. All electrons are taken to have one mean free path λ, which isn't calculated. Correlations that make electrons heavier are left out."], "values": {"plasma_frequency_eV": 2.32, "rms_fermi_velocity_1e5_m_per_s": 1.86, "resistivity_times_mean_free_path_1e-16_ohm_m2": 19.6, "lowest_plasma_frequency_eV": 1.79, "highest_plasma_frequency_eV": 2.55, "resistivity_times_mean_free_path_along_best_axis_1e-16_ohm_m2": 15.7, "resistivity_times_mean_free_path_along_worst_axis_1e-16_ohm_m2": 38.8}, "structure": {"cell": {"a": 3.616, "c": 10.741}, "sites": [["Nb", "2g", 0, 0, 0.3257], ["Ni", "1c", 0.5, 0.5, 0], ["Ni", "2e", 0, 0.5, 0.5], ["Ni", "2h", 0.5, 0.5, 0.3324], ["Ni", "4i", 0, 0.5, 0.1621], ["Al", "1a", 0, 0, 0]], "relaxed_in": "r²SCAN", "starting_structure": "a calculated one from the Alexandria database"}, "ground_state": {"method": "r²SCAN", "program": "dft", "energy_above_hull_meV_per_atom": 46, "magnetic_order": "none"}, "notes_on_the_results": {"notes": ["The plasma frequency is 2.55 eV in the ab plane and 1.79 along c, with a root mean square of 2.32. On their own k-mesh, these sums have 0.70 states per eV and atom at the Fermi level.", "The resistivity times λ is 15.7 × 10⁻¹⁶ Ω m² in the ab plane and 38.8 along c, with a harmonic mean of 19.6."]}, "run_times": {"this_property": ["r²SCAN single point with band energies (12 atoms, 324 k-points, bands at 60 k-points): 16 s on 4 vCPUs (AMD EPYC).", "r²SCAN single point with band energies, 7 runs (12 atoms, 324 k-points): from 15 s (bands at 355 k-points) to 31 s (bands at 472 k-points) on 16 vCPUs, summing to 2.3 min.", "BoltzTraP2, band interpolation and Boltzmann transport, 4 runs (12 atoms, 9 bands): from 4 s (60 irreducible k-points) to 9 s (945 irreducible k-points) on 4 vCPUs (Intel Xeon), summing to 22 s.", "Together these used 40 vCPU-minutes."]}}